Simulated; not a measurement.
{"what": "The least recoil energy that knocks H off a surface, as in sputtering and in the ion step of plasma atomic layer etching", "surface": "bare Mo(110), then modified (added H: 12 in the cell, or 14.3 per nm²)", "kick": "It's given to the H atom, along the outward normal.", "series": "Other records change the material, its ending, the modifier, its coverage, the kicked atoms or the angle.", "method": "Born–Oppenheimer molecular dynamics in plane-wave PAW DFT, with r²SCAN in VASP, a cutoff of 400 eV and no dipole correction. It has a shifted 2×2 mesh, Gaussian smearing of 0.2 eV, whose free energy it follows, and the PAW files H and Mo.", "search": "The kicked atoms are given one common velocity, and the rest start still, at 0 K. Velocity Verlet moves them on VASP's forces, with no thermostat and a time step that keeps each move under about 0.1 Å. As bonds stretch, the electrons are solved again from spin-polarised starts, and a lower state is taken. A trial near the threshold then goes back to about where that state became the lower. The energy that it still gains is added to the outward motion of the kicked atoms and their ligands. A trial ends once the leading atom has turned back, or has come clear, with whatever it carries, by 2.5 Å more than the covalent radii's sum and at least 4 Å, or by 0.8 Å less once it's over the whole slab and pulled by under 0.2 eV/Å. One that does neither in 1.6 ps or 700 steps, or that nears the slab's next image, counts as not leaving. One that is clear counts as leaving if it has energy to spare. That is its kinetic energy along the normal, less the binding that remains and the numerical drift of the total energy, of which a hot molecule, or one with atoms that weren't kicked, is charged only its rise's share. The binding comes from the slab and the fragment calculated apart, each neutral and as it stands. Kicks are tried until one that takes it off and one that doesn't lie within 6%. That assumes that a stronger kick never does less, which can fail where the atom runs into others or can take them with it. Where that seemed likely, a weaker kick was tried too.", "limits": "This is one site and one direction, and counts only the first flight. What leaves is taken to be neutral, and the electrons stay in their lowest state that was found. Their total spin is free to change, which a real flight may be too quick for, and would then cost more. There are no vibrations, which would spread the threshold, and no spin–orbit coupling, which would lower it for a heavy open-shell atom. It isn't the ion energy at which sputtering begins, since an ion passes on only part of its energy, and that has to be turned outwards.", "check_against_measurements": "Three thresholds in r²SCAN were checked against electron-beam damage. A threshold's largest part is the energy to free an atom, which was checked by 24 elements' cohesive energies, without zero-point or spin–orbit terms. In r²SCAN those are a mean of 0.36 eV (6%) off, and the differences between elements 0.51 eV (25%), of which 94% have the right sign. The three thresholds meet the marks that were set beforehand, but those differences miss theirs, of 20%, so a comparison between elemental solids is rough. Its bonds to other elements weren't checked.", "slab": "Mo₆₀H₁₂, over 84 Å². The slab was cut from the bulk crystal, with 5 atomic layers. The lowest 2 are held at the bulk's places. The modified layer is the lowest, in r²SCAN+rVV10 in our DFT code, of those that learned potentials proposed after 23,918 trial structures. A plasma leaves a layer that is less ordered, and often thicker. Its lattice is r²SCAN+rVV10's, from our DFT code. Its free atoms were relaxed in r²SCAN in VASP, to a largest force of 0.02 eV/Å.", "threshold_in_r²SCAN": {"eV": 3.22, "between_eV": [3.131, 3.303], "found": "as the middle of those two kicks, to within 2.7%", "the_H_leaves_just_above_it_as": "H", "ratio_to_the_frozen_removal_energy": 1.02}, "the_kicked_atoms": {"about": "In r²SCAN, before the kick. Bonds are judged by distance, up to 1.25 times the covalent radii's sum, but none is counted between a compound's cations, and only one for an H on a non-metal. Bader's charges scatter by about 0.1 e between like atoms.", "kicked_mass_Da": 1.0, "depth_of_the_H_under_the_highest_atom_Å": 0.0, "bonds_to_the_rest_Å": {"H–Mo": [1.91, 2.01, 2.02]}, "Bader_charges_e": {"the_kicked_H": -0.41, "mean_of_the_atoms_that_hold_it": {"Mo": 0.36}}}, "frozen_removal_energy": {"about": "The energy to take the kicked atoms far away with every atom frozen, theirs and the slab's, as single points on the r²SCAN structure. The slab and the free atoms are each neutral, and each the lowest that a few starting spins led to. The other methods start from r²SCAN's electronic states, and only rVV10 has long-range dispersion. Nothing relaxes, so it's more than a desorption energy.", "eV": {"r²SCAN": 3.16, "r²SCAN+rVV10": 3.21, "PBEsol": 3.25, "RPBE": 2.89}, "the_methods": "agree that it costs energy", "spread_eV": 0.36, "spread_%_of_r²SCAN's": 11.5, "moments_in_r²SCAN_μB": {"free H": 1, "the slab that is left": 0.0}}, "trials_in_r²SCAN": [{"kick_eV": 3.131, "outcome": "the H turned back", "after_fs": 44, "steps_calculated": 42, "highest_rise_Å": 2.49, "gained_by_changes_of_spin_state_eV": 0.02, "drift_of_the_total_energy_%_of_the_kick": -0.5}, {"kick_eV": 3.303, "outcome": "H leaves", "after_fs": 21, "steps_calculated": 34, "highest_rise_Å": 2.57, "kinetic_energy_along_the_normal_eV": 0.17, "binding_that_remains_eV": 0.09, "spare_eV": 0.08, "gained_by_changes_of_spin_state_eV": 0.03, "drift_of_the_total_energy_%_of_the_kick": -0.3}, {"kick_eV": 4.724, "outcome": "H leaves", "after_fs": 12, "steps_calculated": 33, "highest_rise_Å": 2.58, "kinetic_energy_along_the_normal_eV": 1.61, "binding_that_remains_eV": 0.09, "spare_eV": 1.53, "gained_by_changes_of_spin_state_eV": 0.04, "drift_of_the_total_energy_%_of_the_kick": -0.3}], "the_slowest_flight_that_left": {"about": "In r²SCAN, after the kick of 3.303 eV. The rise, the kinetic energy and the pull are along the normal, for the centre of mass of the kicked atoms with any ligands that hung on them, less any that have broken away. Their moment is that within the PAW spheres, which hold only part of it.", "columns": ["fs", "rise_Å", "kinetic_energy_eV", "the_cell's_potential_energy_eV", "pull_back_eV_per_Å", "moment_μB"], "rows": [[2.2, 0.54, 2.76, 0.54, 1.78, 0.0], [4.77, 1.07, 1.69, 1.59, 2.07, 0.0], [8.28, 1.58, 0.71, 2.55, 1.68, 0.0], [12.55, 2.0, 0.36, 2.88, 0.57, 0.32], [21.03, 2.57, 0.17, 3.07, 0.19, 0.36]], "hardest_pull_eV_per_Å": 2.1, "at_a_rise_of_Å": 0.98, "as_H_comes_clear": {"angle_from_the_normal_deg": 25, "kinetic_energy_of_its_sideways_motion_eV": 0.04, "kinetic_energy_of_the_slab_eV": 0.02, "largest_move_of_an_atom_of_the_slab_Å": 0.04}}, "least_energy_of_a_particle_that_could_give_the_kick": {"about": "By the kinematics of one elastic head-on collision, from the r²SCAN threshold. They hold only for one direct hit from behind the atom, as by an electron that has crossed a thin foil, and aren't thresholds for a plasma's ions.", "an_ion_eV": {"He": 5.0, "Ne": 17.7, "Ar": 33.5, "Kr": 68.5, "Xe": 106.0}, "an_electron_keV": 1.48}, "tests_of_the_method": {"The frozen removal energy in r²SCAN on a shifted 4×4 mesh": {"eV": 3.14, "difference_eV": -0.02, "difference_%": -0.7}}, "structure": {"about": "In Å, with atoms counted from 0.", "cell": [[10.428, 0.0, 0.0], [-3.792, 8.044, 0.0], [0.0, 0.0, 23.9]], "symbols": ["Mo", "Mo", "Mo", "Mo", "Mo", "Mo", "Mo", "Mo", "Mo", "Mo", "Mo", "Mo", "Mo", "Mo", "Mo", "Mo", "Mo", "Mo", "Mo", "Mo", "Mo", "Mo", "Mo", "Mo", "Mo", "Mo", "Mo", "Mo", "Mo", "Mo", "Mo", "Mo", "Mo", "Mo", "Mo", "Mo", "H", "H", "H", "H", "Mo", "Mo", "Mo", "Mo", "Mo", "Mo", "Mo", "Mo", "Mo", "Mo", "Mo", "Mo", "H", "H", "H", "H", "Mo", "Mo", "Mo", "Mo", "Mo", "Mo", "Mo", "Mo", "Mo", "Mo", "Mo", "Mo", "H", "H", "H", "H"], "positions": [[-0.474, 4.692, 2.0], [0.0, 7.373, 2.0], [1.422, 0.67, 2.0], [1.896, 3.352, 2.0], [2.37, 6.033, 2.0], [4.266, 2.011, 2.0], [4.74, 4.692, 2.0], [5.214, 7.373, 2.0], [6.636, 0.67, 2.0], [7.11, 3.352, 2.0], [-2.844, 6.033, 2.0], [-0.948, 2.011, 2.0], [0.948, 5.362, 4.223], [5.214, 0.0, 4.223], [2.844, 1.341, 4.223], [3.318, 4.022, 4.223], [3.792, 6.703, 4.223], [5.688, 2.681, 4.223], [6.162, 5.362, 4.223], [0.0, 0.0, 4.223], [8.058, 1.341, 4.223], [-1.896, 4.022, 4.223], [-1.422, 6.703, 4.223], [0.474, 2.681, 4.223], [2.37, 6.033, 6.45], [6.636, 0.67, 6.45], [4.266, 2.011, 6.45], [4.74, 4.692, 6.45], [3.786, 6.716, 8.683], [8.052, 1.354, 8.683], [5.682, 2.694, 8.683], [6.156, 5.375, 8.683], [5.185, 7.427, 10.855], [-0.976, 2.065, 10.855], [7.081, 3.405, 10.855], [-2.872, 6.086, 10.855], [4.046, 6.169, 11.936], [-3.537, 7.509, 11.936], [-4.011, 4.828, 11.936], [4.52, 8.85, 11.936], [7.11, 3.351, 6.45], [11.375, -2.011, 6.45], [9.006, -0.67, 6.45], [9.48, 2.011, 6.45], [8.526, 4.035, 8.683], [12.792, -1.328, 8.683], [10.422, 0.013, 8.683], [10.896, 2.694, 8.683], [9.925, 4.746, 10.855], [3.763, -0.617, 10.855], [11.821, 0.724, 10.855], [1.867, 3.405, 10.855], [8.786, 3.487, 11.936], [1.202, 4.828, 11.936], [0.728, 2.147, 11.936], [9.26, 6.169, 11.936], [8.058, 8.714, 6.45], [12.323, 3.351, 6.45], [9.954, 4.692, 6.45], [10.427, 7.373, 6.45], [9.474, 9.397, 8.682], [13.74, 4.035, 8.683], [11.37, 5.375, 8.683], [11.844, 8.057, 8.683], [10.873, 10.108, 10.855], [4.711, 4.746, 10.855], [12.769, 6.086, 10.855], [2.815, 8.768, 10.855], [9.734, 8.85, 11.936], [2.15, 10.191, 11.936], [1.676, 7.509, 11.936], [10.208, 11.531, 11.936]], "held_atoms": [0, 1, 2, 3, 4, 5, 6, 7, 8, 9, 10, 11, 12, 13, 14, 15, 16, 17, 18, 19, 20, 21, 22, 23], "kicked_atoms": [36], "direction_of_the_kick": [0, 0, 1], "moves_of_over_0.2_Å_by_the_end_of_the_trial_at_3.303_eV": {"H 36": [0.2, -0.38, 2.57]}}, "run_times": ["r²SCAN relaxation in VASP (72 atoms): 778 s on 32 vCPUs (AMD EPYC).", "single point in VASP (r²SCAN), 6 runs (71 to 72 atoms): 227 to 974 s each on 32 vCPUs (AMD EPYC, Intel Xeon).", "single points of a free atom or molecule in VASP, in several spin states (r²SCAN) (1 atoms): 19 s on 16 vCPUs (Intel Xeon).", "a leg of a r²SCAN trajectory in VASP, 3 runs (72 atoms): 3,667 to 4,207 s each on 32 vCPUs (Intel Xeon).", "single points in VASP (r²SCAN, r²SCAN+rVV10, PBEsol, RPBE), 2 runs (71 to 72 atoms): 349 to 638 s each on 32 vCPUs (Intel Xeon).", "single points of a free atom or molecule in VASP, in several spin states (r²SCAN, r²SCAN+rVV10, PBEsol, RPBE) (1 atoms): 44 s on 16 vCPUs (Intel Xeon).", "r²SCAN single point in VASP, with Bader's charges by critic2 (72 atoms): 162 s on 32 vCPUs (AMD EPYC)."]}